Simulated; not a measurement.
{"formula": "MnSbO4", "space_group": "Cmmm", "property": "dielectric response", "method": {"name": "r²SCAN+U (U = 1.7 eV on Mn) finite displacements for the vibrations and the Born charges, by forces and Berry phases, and HSE06 perturbation theory for the electronic permittivity, at 0 K, in its magnetic order and averaged over that order's domains", "program": "dft", "known_error": "In our tests of this method on magnetic insulators in which HSE06 gave a value, most of them with a U, the electronic permittivity was typically 5% from the measured one (12 crystals, whose mean errors reached 10%), and the static one typically 7% (15, many measured at room temperature, whose mean errors reached 21%)."}, "notes": ["The indices and the reflectance, at normal incidence, hold well below the gap and above the vibrations, and the polarisability is by Clausius and Mossotti's relation. A single permittivity is a mean over directions, and the single index and the reflectance follow from the mean electronic permittivity. The principal indices are listed lowest first, and the birefringence is their spread.", "Tensors have x along a and y in the plane of a and b, and a Born tensor is that of the atom at its site's listed position, with a row for each direction of the field. An element's sites are numbered in the structure's order.", "The listed frequencies are harmonic, at Γ and transverse, with each degenerate set given once. Stability away from Γ wasn't calculated.", "The values leave out spin–orbit coupling.", "The remaining notes are on the crystal's structure and ground state.", "In our tests on oxides, the gap in r²SCAN with a U missed measured ones by 0.5 eV on average, and was about as often too wide as too narrow.", "r²SCAN+U can choose the wrong magnetic order, or give one to a crystal that really has none."], "caution": "Some of these results are doubtful; see the notes after them.", "structure": {"cell": {"a": 6.445, "b": 7.066, "c": 3.001}, "sites": [["Mn", "2a", 0, 0, 0], ["Sb", "2c", 0.5, 0, 0.5], ["O", "4h", 0.1906, 0, 0.5], ["O", "4i", 0, 0.3164, 0]], "relaxed_in": "r²SCAN+U (U = 1.7 eV on Mn)", "starting_structure": "a calculated one from the Alexandria database"}, "values": {"static_permittivity": 10.6, "electronic_permittivity": 4.38, "ionic_permittivity": 6.26, "refractive_index": 2.09, "principal_refractive_indices": [1.905, 2.09, 2.267], "birefringence": 0.362, "reflectance_below_the_gap": 0.125, "electronic_polarisability_Å3_per_formula_unit": 8.64, "static_permittivity_tensor": [[11.0, 0, 0], [0, 9.79, 0], [0, 0, 11.1]], "electronic_permittivity_tensor": [[4.37, 0, 0], [0, 3.63, 0], [0, 0, 5.14]], "born_charges_e": [{"site": "Mn", "mean": 3.37, "tensor": [[2.48, 0, 0], [0, 3.05, 0], [0, 0, 4.57]]}, {"site": "Sb", "mean": 4.88, "tensor": [[5.95, 0, 0], [0, 3.38, 0], [0, 0, 5.32]]}, {"site": "O1", "mean": -2.12, "tensor": [[-2.79, 0, 0], [0, -1.05, 0], [0, 0, -2.52]]}, {"site": "O2", "mean": -2.01, "tensor": [[-1.43, 0, 0], [0, -2.17, 0], [0, 0, -2.43]]}], "infrared_active_frequencies_cm-1": [172, 213, 288, 299, 353, 508, 594, 594, 671], "permittivity_that_each_adds": [0.0, 0.89, 0.79, 1.33, 0.38, 2.0, 0.37, 0.0, 0.5], "other_optical_frequencies_cm-1": [115, 372, 429, 503, 643, 751], "highest_polar_longitudinal_frequency_cm-1": 804}, "ground_state": {"method": "r²SCAN+U", "program": "dft", "energy_above_hull_meV_per_atom": 0, "magnetic_order": "antiferromagnetic"}, "notes_on_the_results": {"notes": ["Those differ slightly, which adds to the error of any difference between the runs, and can by itself fail a check.", "Perturbation theory here doesn't take r²SCAN with spin, so the electronic permittivity is HSE06's, on the same structure. The field's k-mesh was a little too coarse. So HSE06's response is corrected by half of the change that PBEsol+U shows from that mesh to a converged one, since HSE06's electronic permittivity changed by about that share in our tests. Uncorrected, the mean electronic permittivity is 4.33.", "Of the 6.26 that the ions add to the mean permittivity, 2.00 comes from the vibration at 508 cm⁻¹ (kinetic energy 71% O, 18% Mn and 11% Sb), 1.33 from that at 299 cm⁻¹ (80% O and 17% Mn) and 0.89 from that at 213 cm⁻¹ (72% Mn and 20% Sb). The polar vibrations' mean frequency, weighted by what each adds and taken over inverse squares, is 331 cm⁻¹.", "The lowest optical vibration's kinetic energy is 100% O, and the highest one's 100% O.", "The structure's symmetry forbids piezoelectricity.", "For comparison, the crystal was relaxed again and calculated wholly in PBEsol, with a U of 3.9 eV on Mn. Its volume there is 0.8% larger. Its gap on the k-mesh is then 1.82 eV. That gives a mean electronic permittivity of 5.30 and a static one of 11.8, with the lowest vibration at 103 cm⁻¹. That relaxation, and any run in PBEsol with phonons or Berry phases, count in this record's times, but not in its values."]}, "run_times": {"this_property": ["r²SCAN+U finite-difference Γ-point phonons with their ground state (12 atoms, 120 k-points, spin-polarised): 65 s on 16 vCPUs (AMD EPYC).", "r²SCAN+U single point with Berry-phase polarisation, 4 runs (12 atoms, 150 k-points, spin-polarised): 18 to 36 s each on 4 vCPUs (AMD EPYC), summing to 2.1 min.", "r²SCAN+U single point with Berry-phase polarisation, 9 runs (12 atoms, 150 k-points, spin-polarised): 12 to 18 s each on 16 vCPUs (AMD EPYC), summing to 2.1 min.", "HSE06 single point (12 atoms, 30 k-points, spin-polarised): 79 s on 16 vCPUs (AMD EPYC).", "HSE06 DFPT permittivity and Born charges with their ground state (12 atoms, 30 k-points, spin-polarised): 12 min on 16 vCPUs (AMD EPYC).", "PBEsol+U single point, 5 runs (12 atoms, spin-polarised): from 9 s (36 k-points, light settings) to 22 s (288 k-points) on 4 vCPUs (AMD EPYC), summing to 60 s.", "PBEsol+U search for the lowest filling of the orbitals, 3 runs (12 atoms, 3×3×3 k-mesh, spin-polarised, light settings): 4 s each on 4 vCPUs (AMD EPYC), summing to 12 s.", "PBEsol+U single point, 3 runs (12 atoms, spin-polarised): from 7 s (36 k-points, light settings) to 22 s (288 k-points) on 4 vCPUs (AMD EPYC), summing to 36 s.", "PBEsol+U single point with band energies, 2 runs (12 atoms, 288 k-points, spin-polarised): 9 s (bands at 35 k-points) and 12 s (bands at 134 k-points) on 16 vCPUs (AMD EPYC).", "PBEsol+U DFPT permittivity and Born charges with their ground state (12 atoms, 30 k-points, spin-polarised): 44 s on 16 vCPUs (AMD EPYC).", "PBEsol+U DFPT permittivity and Born charges with their ground state (12 atoms, 120 k-points, further k-points of its own for the field's response, spin-polarised): 31 s on 16 vCPUs (AMD EPYC).", "PBEsol+U relaxation (12 atoms, 64 k-points, spin-polarised, 6 steps): 19 s on 4 vCPUs (AMD EPYC).", "PBEsol+U single point with band energies, 2 runs (12 atoms, 288 k-points, spin-polarised): 8 s (bands at 35 k-points) and 10 s (bands at 134 k-points) on 16 vCPUs (AMD EPYC).", "PBEsol+U DFPT Γ-point phonons, permittivity and Born charges with their ground state (12 atoms, 120 k-points, further k-points of its own for the field's response, spin-polarised): 44 s on 16 vCPUs (AMD EPYC).", "Together these used 5.5 vCPU-hours."]}}